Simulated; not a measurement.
{"material": "amorphous B₀.₇Y₀.₃O₁.₅ on 4H-SiC", "family": "amorphous insulators on GaN and silicon carbide", "design": {"channel": "4H-SiC", "host": "B", "guest": "Y", "share": 0.3, "nitrogen": 0}, "what": "one cell of amorphous B₀.₇Y₀.₃O₁.₅", "formula": "Y15B35O75", "method": "Quenched from the melt with the learned potential PET-MAD, which also gave the vibrations, and relaxed with its cell in r²SCAN (our DFT code). The gap with vibrations is from one snapshot, so its difference from the gap at rest is noisy. A gap is at Γ. It passes over one filled level for every 20 anions, and up to as many empty ones that are spread over fewer than ten atoms. The optical permittivity is from r²SCAN in VASP.", "check_against_measurements": {"summary": "Barriers for holes were compared with 18 photoemission values from three groups, mostly of simple oxides on GaN. A change of insulator within one group's values was 0.63 eV off, against 1.03 eV for predicting no change, but among the metal oxides alone it was hardly better than predicting no change. Barriers for electrons failed the same check (1.6 eV off, no better than no change), and oxynitrides, the interface's own dipole and the other properties are unchecked.", "properties": {"barrier for holes": {"bar": "missed, with an error in a change of 0.63 eV, where 0.5 was allowed and predicting no change gives 1.03", "least_change_taken_as_resolved": "0.65 eV"}}, "failed": {"barrier for electrons": "an error in a change of 1.63 eV, against a bar of 0.50 and 1.60 for predicting no change"}}, "known_limit": "Against 12 measured cases on GaN and SiC, ten of this method's conduction edges were within about 0.8 eV, as often high as low. MgO's was about 3 eV too low, and that of an oxide of Al and Ti 1.5 eV too high. So a change in the barrier for electrons between insulators was no better than predicting none.", "caveats": ["By our own rule, a cell is partly crystallised if its cations' strongest Bragg peak is over half a perfect crystal's. Glassy ones have 0.15 to 0.4 of it, and some lie between.", "The hybrid's gaps of these glasses can miss those of real films by about 2 eV either way. Silica's is 9.9 eV against a measured 8.9 (Afanas'ev and Stesmans, 2000), and MgO's barriers on GaN are 2.3 eV for holes and 0.1 for electrons, against a measured 1.2 and 2.8 (Supardan and colleagues, 2019)."], "quench_ps": 14.7, "partly_crystallised": false, "density_g_cm3": 3.015, "optical_permittivity_zz": 2.701, "gap_ev": {"r2scan": 5.851, "hse06": 6.429, "dielectric_dependent_pbe0": 8.39, "dielectric_dependent_pbe0_with_vibrations": 8.544}, "cations": {"B": {"anions_around": 2.857, "median_bond_angstrom": 1.364}, "Y": {"anions_around": 7.533, "median_bond_angstrom": 2.357}}, "largest_force_left_ev_angstrom": 0.037, "structure_from_learned_potential": {"lattice_angstrom": [[11.77, 0.0, 0.0], [0.0, 11.77, 0.0], [0.0, 0.0, 11.77]], "sites_fractional": [["O", 0.5732, 0.0188, 0.5787], ["O", 0.4721, 0.7796, 0.385], ["O", 0.3881, 0.3535, 0.3612], ["O", 0.3436, 0.5871, 0.5759], ["B", 0.67, 0.0815, 0.5909], ["Y", 0.6692, 0.8447, 0.4036], ["B", 0.342, 0.254, 0.3223], ["B", 0.8411, 0.4332, 0.2212], ["O", 0.6503, 0.1914, 0.2312], ["O", 0.5961, 0.9554, 0.8306], ["Y", 0.1917, 0.028, 0.3372], ["Y", 0.7447, 0.0507, 0.1468], ["Y", 0.2432, 0.1232, 0.0474], ["O", 0.9281, 0.776, 0.1082], ["O", 0.7766, 0.5057, 0.2941], ["O", 0.3661, 0.038, 0.6922], ["O", 0.9706, 0.9875, 0.5947], ["B", 0.0979, 0.7279, 0.8378], ["B", 0.1862, 0.7593, 0.3718], ["B", 0.002, 0.4339, 0.8255], ["O", 0.4219, 0.6116, 0.2723], ["B", 0.6313, 0.9405, 0.9299], ["B", 0.2222, 0.2504, 0.7882], ["B", 0.1383, 0.5315, 0.1694], ["O", 0.3775, 0.8042, 0.855], ["B", 0.6459, 0.56, 0.4869], ["B", 0.6056, 0.1243, 0.317], ["B", 0.1326, 0.9305, 0.8616], ["O", 0.5806, 0.6071, 0.0901], ["O", 0.4846, 0.4501, 0.7317], ["O", 0.9552, 0.3527, 0.4644], ["O", 0.1491, 0.9557, 0.9705], ["O", 0.3354, 0.2829, 0.0231], ["B", 0.2808, 0.0569, 0.7631], ["O", 0.3543, 0.226, 0.208], ["Y", 0.7249, 0.4841, 0.7578], ["O", 0.1147, 0.4629, 0.3878], ["O", 0.6872, 0.3317, 0.8675], ["B", 0.3615, 0.8162, 0.9677], ["Y", 0.3848, 0.5567, 0.0787], ["O", 0.8368, 0.6363, 0.6952], ["O", 0.7254, 0.6347, 0.4375], ["O", 0.3245, 0.7895, 0.6057], ["B", 0.0259, 0.05, 0.1688], ["B", 0.8265, 0.7859, 0.1583], ["B", 0.3887, 0.3038, 0.1207], ["B", 0.592, 0.692, 0.634], ["O", 0.4388, 0.8705, 0.2191], ["Y", 0.14, 0.8503, 0.6292], ["O", 0.7763, 0.0351, 0.6136], ["O", 0.7006, 0.5878, 0.9224], ["O", 0.2865, 0.1821, 0.3919], ["O", 0.664, 0.1973, 0.5848], ["O", 0.9198, 0.069, 0.1369], ["O", 0.3042, 0.7398, 0.0369], ["O", 0.6274, 0.5845, 0.6016], ["O", 0.6365, 0.0123, 0.3202], ["O", 0.1633, 0.7379, 0.2633], ["B", 0.8689, 0.3273, 0.3924], ["O", 0.7945, 0.8663, 0.2357], ["B", 0.4502, 0.3647, 0.6783], ["B", 0.4914, 0.6947, 0.3005], ["Y", 0.1159, 0.79, 0.0888], ["O", 0.2585, 0.3552, 0.8187], ["O", 0.71, 0.1608, 0.993], ["O", 0.6088, 0.789, 0.5741], ["O", 0.2714, 0.1525, 0.8347], ["B", 0.4217, 0.8781, 0.3363], ["O", 0.2605, 0.6922, 0.4344], ["O", 0.8473, 0.4518, 0.1116], ["O", 0.4036, 0.9154, 0.0228], ["O", 0.7539, 0.3747, 0.6177], ["O", 0.1115, 0.131, 0.1722], ["O", 0.586, 0.4824, 0.4331], ["B", 0.0945, 0.3326, 0.6591], ["O", 0.752, 0.6993, 0.123], ["O", 0.4655, 0.3878, 0.1439], ["O", 0.8897, 0.6746, 0.3337], ["B", 0.9132, 0.684, 0.6393], ["B", 0.3146, 0.693, 0.5435], ["O", 0.0105, 0.0446, 0.4039], ["O", 0.2923, 0.9935, 0.1698], ["B", 0.0469, 0.0314, 0.5121], ["O", 0.1588, 0.0313, 0.5402], ["O", 0.0519, 0.5785, 0.1305], ["O", 0.0616, 0.8475, 0.8169], ["O", 0.8802, 0.3377, 0.2765], ["Y", 0.2931, 0.5068, 0.3945], ["B", 0.8041, 0.6043, 0.3525], ["B", 0.3779, 0.9262, 0.1375], ["O", 0.2711, 0.5213, 0.9263], ["Y", 0.5742, 0.3527, 0.3059], ["B", 0.6461, 0.672, 0.1577], ["B", 0.8567, 0.9724, 0.5603], ["B", 0.0651, 0.3943, 0.462], ["O", 0.6697, 0.9224, 0.0279], ["O", 0.3718, 0.9583, 0.3974], ["O", 0.0215, 0.4031, 0.7133], ["Y", 0.3667, 0.6174, 0.7784], ["B", 0.7333, 0.2875, 0.5517], ["O", 0.5311, 0.7003, 0.7308], ["O", 0.2363, 0.4928, 0.1945], ["B", 0.2064, 0.4367, 0.8869], ["O", 0.1375, 0.2358, 0.7125], ["O", 0.603, 0.7116, 0.2586], ["O", 0.1312, 0.3536, 0.5525], ["O", 0.413, 0.2798, 0.6245], ["O", 0.195, 0.9776, 0.7721], ["B", 0.5968, 0.5925, 0.9673], ["Y", 0.4153, 0.1208, 0.5225], ["O", 0.1719, 0.6908, 0.7595], ["O", 0.0901, 0.4289, 0.9047], ["O", 0.0541, 0.6837, 0.9327], ["Y", 0.4856, 0.8822, 0.6991], ["O", 0.8323, 0.8981, 0.4754], ["O", 0.0623, 0.9412, 0.2072], ["B", 0.6997, 0.2472, 0.931], ["Y", 0.8919, 0.5911, 0.0071], ["Y", 0.9614, 0.8462, 0.342], ["O", 0.9002, 0.4747, 0.8555], ["O", 0.9916, 0.7354, 0.5868], ["O", 0.7673, 0.2858, 0.4353], ["O", 0.4917, 0.5817, 0.9233], ["O", 0.5328, 0.1798, 0.3884], ["O", 0.1339, 0.8451, 0.4292]]}, "structure_after_r2scan": {"lattice_angstrom": [[11.655, -0.247, -0.01], [-0.247, 11.506, 0.082], [-0.01, 0.082, 11.964]], "sites_fractional": [["O", 0.5739, 0.0261, 0.5826], ["O", 0.4692, 0.783, 0.3723], ["O", 0.3933, 0.3519, 0.3436], ["O", 0.3494, 0.5842, 0.5837], ["B", 0.6723, 0.0936, 0.5902], ["Y", 0.6688, 0.8426, 0.4039], ["B", 0.3471, 0.2477, 0.3105], ["B", 0.835, 0.4354, 0.2236], ["O", 0.658, 0.1936, 0.235], ["O", 0.613, 0.9501, 0.8327], ["Y", 0.1935, 0.0209, 0.3306], ["Y", 0.7431, 0.0473, 0.1504], ["Y", 0.2447, 0.1158, 0.0444], ["O", 0.931, 0.7762, 0.1022], ["O", 0.7563, 0.5, 0.2911], ["O", 0.3706, 0.043, 0.6956], ["O", 0.9751, 0.9942, 0.5958], ["B", 0.0973, 0.7234, 0.8402], ["B", 0.1928, 0.7546, 0.3767], ["B", 0.993, 0.4319, 0.8256], ["O", 0.4184, 0.6082, 0.2683], ["B", 0.6425, 0.933, 0.9322], ["B", 0.2191, 0.2534, 0.7884], ["B", 0.134, 0.5246, 0.1743], ["O", 0.3817, 0.8044, 0.8562], ["B", 0.6345, 0.5588, 0.4891], ["B", 0.6097, 0.1254, 0.3202], ["B", 0.1262, 0.9287, 0.8582], ["O", 0.5715, 0.6206, 0.083], ["O", 0.498, 0.4381, 0.7332], ["O", 0.9647, 0.3396, 0.4707], ["O", 0.1409, 0.9548, 0.9654], ["O", 0.3333, 0.2873, 0.0239], ["B", 0.2832, 0.0602, 0.7634], ["O", 0.3654, 0.2113, 0.2006], ["Y", 0.7132, 0.486, 0.7601], ["O", 0.1249, 0.4585, 0.3917], ["O", 0.6847, 0.3201, 0.8603], ["B", 0.3657, 0.8199, 0.9662], ["Y", 0.3789, 0.5495, 0.0775], ["O", 0.8256, 0.6513, 0.7027], ["O", 0.7184, 0.6325, 0.4362], ["O", 0.3269, 0.7896, 0.6097], ["B", 0.0229, 0.0488, 0.1711], ["B", 0.8328, 0.7845, 0.1584], ["B", 0.396, 0.2995, 0.1168], ["B", 0.5871, 0.6931, 0.6331], ["O", 0.4504, 0.8903, 0.2107], ["Y", 0.1421, 0.8469, 0.63], ["O", 0.782, 0.0524, 0.6058], ["O", 0.699, 0.587, 0.9258], ["O", 0.2862, 0.1801, 0.3835], ["O", 0.6648, 0.2118, 0.5875], ["O", 0.9188, 0.0746, 0.1369], ["O", 0.3129, 0.7414, 0.04], ["O", 0.6204, 0.5851, 0.601], ["O", 0.639, 0.0108, 0.325], ["O", 0.1786, 0.7378, 0.2681], ["B", 0.8767, 0.3333, 0.3967], ["O", 0.8026, 0.8628, 0.2381], ["B", 0.4542, 0.3624, 0.6698], ["B", 0.4893, 0.6957, 0.2932], ["Y", 0.1219, 0.7929, 0.098], ["O", 0.2531, 0.3636, 0.8172], ["O", 0.6989, 0.1531, 0.9959], ["O", 0.5988, 0.7909, 0.569], ["O", 0.2745, 0.1576, 0.8324], ["B", 0.4267, 0.8862, 0.3254], ["O", 0.2622, 0.6858, 0.4432], ["O", 0.8361, 0.4494, 0.115], ["O", 0.4034, 0.9276, 0.0168], ["O", 0.7579, 0.397, 0.6107], ["O", 0.1174, 0.1266, 0.1692], ["O", 0.5669, 0.4824, 0.4371], ["B", 0.0905, 0.3342, 0.6659], ["O", 0.7545, 0.6947, 0.1254], ["O", 0.476, 0.3855, 0.1391], ["O", 0.8869, 0.6639, 0.3334], ["B", 0.9034, 0.6912, 0.64], ["B", 0.3174, 0.6902, 0.5494], ["O", 0.0204, 0.0443, 0.4076], ["O", 0.2723, 0.9627, 0.1601], ["B", 0.0573, 0.0346, 0.5146], ["O", 0.1708, 0.0311, 0.5419], ["O", 0.0493, 0.5774, 0.1389], ["O", 0.056, 0.8416, 0.8121], ["O", 0.8935, 0.356, 0.2851], ["Y", 0.3063, 0.4998, 0.4023], ["B", 0.7931, 0.5983, 0.3516], ["B", 0.3751, 0.9233, 0.1305], ["O", 0.2619, 0.5257, 0.9299], ["Y", 0.5819, 0.3583, 0.3017], ["B", 0.6439, 0.6764, 0.1537], ["B", 0.8594, 0.9828, 0.5598], ["B", 0.0742, 0.3911, 0.4692], ["O", 0.6741, 0.9106, 0.0307], ["O", 0.3741, 0.9617, 0.3877], ["O", 0.0139, 0.4012, 0.716], ["Y", 0.3663, 0.614, 0.7823], ["B", 0.7352, 0.3045, 0.5504], ["O", 0.5351, 0.7008, 0.7334], ["O", 0.2317, 0.4831, 0.1935], ["B", 0.1971, 0.4382, 0.8885], ["O", 0.1302, 0.234, 0.7181], ["O", 0.6025, 0.7138, 0.2537], ["O", 0.137, 0.3632, 0.5649], ["O", 0.4044, 0.2882, 0.6074], ["O", 0.1953, 0.9767, 0.7721], ["B", 0.5932, 0.592, 0.9666], ["Y", 0.4094, 0.1188, 0.5185], ["O", 0.168, 0.686, 0.7607], ["O", 0.0802, 0.4229, 0.9054], ["O", 0.0614, 0.6828, 0.9395], ["Y", 0.4914, 0.8872, 0.7033], ["O", 0.83, 0.9033, 0.48], ["O", 0.0499, 0.938, 0.2153], ["B", 0.6929, 0.238, 0.9291], ["Y", 0.8914, 0.5902, 0.008], ["Y", 0.9594, 0.8422, 0.3573], ["O", 0.8933, 0.4766, 0.8539], ["O", 0.9838, 0.7361, 0.5798], ["O", 0.7684, 0.2998, 0.4356], ["O", 0.4888, 0.5697, 0.9209], ["O", 0.536, 0.1791, 0.3889], ["O", 0.1374, 0.8395, 0.4318]]}, "run_times": ["r²SCAN and HSE06 on the channel's crystal in our DFT code (8 atoms): 8 s on 16 vCPUs (Intel Xeon).", "melt, quench and vibrations of the glass with PET-MAD, 6 runs (125 atoms): 1,434 to 1,742 s each on 4 vCPUs (Intel Xeon).", "r²SCAN relaxation of the glass in our DFT code, 6 runs (125 atoms): 213 to 490 s each on 16 vCPUs (AMD EPYC, Intel Xeon).", "levels of the glass in our DFT code, once with HSE06 and twice with dielectric-dependent PBE0, 6 runs (125 atoms): 249 to 910 s each on 16 vCPUs (AMD EPYC, Intel Xeon).", "melt and quench of the insulator on the channel with PET-MAD, 10 runs (290 atoms): 879 to 3,133 s each on 16 vCPUs (AMD EPYC, Intel Xeon).", "r²SCAN relaxation of the stack in our DFT code, 10 runs (386 atoms): 173 to 389 s each on 16 vCPUs (AMD EPYC, Intel Xeon)."]}